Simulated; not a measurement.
{"formula": "FrBiCdCl6", "space_group": "P312", "property": "effective masses", "method": {"name": "r²SCAN+rVV10 without spin–orbit coupling or phonons, as the bare bands' conductivity masses, averaged over each edge's carriers at 300 K", "program": "The DFT code and BoltzTraP2 26.3.1"}, "notes": ["A carrier's mass is the harmonic mean over directions.", "The distance to the next band is the least at one k-point, among the states within 0.1 eV of the edge.", "A density-of-states mass gives the effective density of states at 300 K, and can lie under the conductivity mass where a band isn't parabolic.", "Spin–orbit coupling on its heavy atoms can change the masses markedly.", "Coordinates of k are in the reciprocal axes of the conventional cell.", "The remaining notes are on the crystal's structure and ground state.", "Nearly all the compounds of Fr from which the hull is built are copies of like elements' compounds, so a missing competing phase is likelier than usual.", "Without spin–orbit coupling, the gap in r²SCAN+rVV10 of a compound of Pb, Bi or Po can be far wider than the real one, as it is in PbTe and Bi₂Te₃.", "With spin–orbit coupling a gap in r²SCAN+rVV10 is usually too narrow, so it needn't be nearer the real one than the gap without."], "caution": "Some of these results are doubtful; see the notes after them.", "values": {"electron_mass_mₑ": 1.5, "electron_masses_by_direction_mₑ": {"in the ab plane": 1.2, "along c": 3.0}, "electron_density_of_states_mass_mₑ": 1.8, "effective_density_of_conduction_states_at_300_K_per_cm3": 5.9e+19, "conduction_bottom_at": "A", "distance_to_the_next_conduction_band_eV": 0.17, "hole_mass_mₑ": 25, "hole_masses_by_direction_mₑ": {"in the ab plane": 28, "along c": 20}, "hole_density_of_states_mass_mₑ": 17, "effective_density_of_valence_states_at_300_K_per_cm3": 1.7e+21, "valence_top_at": "near k = (0.67, −0.33, 0.39)", "distance_to_the_next_valence_band_eV": 0.43}, "structure": {"cell": {"a": 6.946, "c": 7.792}, "sites": [["Fr", "1a", 0, 0, 0], ["Bi", "1d", "1/3", "2/3", 0.5], ["Cd", "1f", "2/3", "1/3", 0.5], ["Cl", "6l", 0.3796, 0.0094, 0.6985]], "relaxed_in": "r²SCAN+rVV10", "starting_structure": "a guess, made by putting other elements into another crystal's structure, with its cell estimated from like compounds, by learned potentials and a fit to DFT's volumes"}, "ground_state": {"method": "r²SCAN+rVV10", "program": "dft", "energy_above_hull_meV_per_atom": 40, "magnetic_order": "none"}, "notes_on_the_results": {"on_the_method": {"known_error": "We have no test on bands as narrow as its holes', whose masses depend strongly on the functional, and whose real carriers often hop as small polarons."}}, "run_times": {"this_property": ["r²SCAN+rVV10 single point with band energies, 2 runs (9 atoms, 48 k-points): 25 s (bands at 33 k-points) and 29 s (bands at 1 k-point) on 4 vCPUs.", "r²SCAN+rVV10 single point with band energies, 4 runs (9 atoms, 48 k-points): from 17 s (bands at 51 k-points) to 58 s (bands at 320 k-points) on 16 vCPUs, summing to 2.3 min.", "BoltzTraP2, band interpolation and Boltzmann transport (9 atoms, 5 bands, 228 irreducible k-points): 3 s on 4 vCPUs (AMD EPYC).", "Together these used 40 vCPU-minutes."]}}